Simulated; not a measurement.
{"formula": "BaAs2Te4", "space_group": "Fdd2", "property": "effective masses", "method": {"name": "r²SCAN+rVV10 without spin–orbit coupling or phonons, as the bare bands' conductivity masses, averaged over each edge's carriers at 300 K", "program": "The DFT code and BoltzTraP2 26.3.1", "known_error": "In our tests against HSE06 with spin–orbit coupling, r²SCAN's mean masses were 8% off for the electrons of 12 semiconductors and 13% off for the holes of nine, which were mostly too light."}, "notes": ["A carrier's mass is the harmonic mean over directions.", "The distance to the next band is the least at one k-point, among the states within 0.1 eV of the edge.", "Coordinates of k are in the reciprocal axes of the conventional cell."], "caution": "The crystal's structure or ground state is in some doubt; see the notes after the results.", "structure": {"cell": {"a": 12.512, "b": 23.564, "c": 6.306}, "sites": [["Ba", "8a", 0, 0, 0], ["As", "16b", 0.1534, 0.0809, 0.592], ["Te", "16b", 0.0917, 0.1272, 0.2281], ["Te", "16b", 0.0878, 0.2235, 0.7593]], "relaxed_in": "r²SCAN+rVV10", "starting_structure": "a calculated one from the Alexandria database"}, "values": {"electron_mass_mₑ": 0.46, "electron_masses_by_direction_mₑ": {"along a": 0.31, "along c": 0.42, "along b": 1.1}, "electron_density_of_states_mass_mₑ": 1.3, "effective_density_of_conduction_states_at_300_K_per_cm3": 3.6e+19, "conduction_bottom_at": "zone-boundary point k = (0.5, 0.5, 0.5)", "distance_to_the_next_conduction_band_eV": 0.66, "hole_mass_mₑ": 0.86, "hole_masses_by_direction_mₑ": {"along c": 0.59, "along a": 0.88, "along b": 1.5}, "hole_density_of_states_mass_mₑ": 1.5, "effective_density_of_valence_states_at_300_K_per_cm3": 4.5e+19, "valence_top_at": "near k = (0, 0, 0.64)", "distance_to_the_next_valence_band_eV": 0.17}, "ground_state": {"method": "r²SCAN+rVV10", "program": "dft", "energy_above_hull_meV_per_atom": 87, "magnetic_order": "none"}, "notes_on_the_results": {"notes": ["The remaining notes are on the crystal's structure and ground state.", "The crystal's relaxation moved far from the starting structure.", "In r²SCAN+rVV10, a gap as narrow as this crystal's is often half the real one, or less."]}, "run_times": {"this_property": ["r²SCAN+rVV10 single point with band energies, 6 runs (14 atoms, 48 k-points): from 8 s (bands at 37 k-points) to 2.1 min (bands at 320 k-points) on 16 vCPUs, summing to 6.7 min.", "r²SCAN+rVV10 single point with band energies (14 atoms, 48 k-points, bands at 1 k-point): 22 s on 4 vCPUs (Intel Xeon).", "BoltzTraP2, band interpolation and Boltzmann transport (14 atoms, 5 bands, 555 irreducible k-points): 23 s on 4 vCPUs (AMD EPYC).", "Together these used 1.8 vCPU-hours."]}}